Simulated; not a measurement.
{"formula": "ScIrAl2", "space_group": "Cmcm", "property": "orbital make-up of the electronic states", "method": {"name": "r²SCAN, with Löwdin's projections of the states", "program": "our DFT code", "known_error": "In our tests on 61 crystals, our DFT code and VASP agreed within 0.05 eV on a centre and 1 point on a share nine times in ten, but another choice of orbitals often changes a share by 10 to 60% of itself, and typically moves a centre by 0.1 eV, or by 0.3 for an early metal's d and 0.7 for a metal's p."}, "notes": ["Our DFT code projects the states on free atoms' orbitals, made orthogonal by Löwdin's method, and our own script averages over energy, so counts and shares are approximate.", "A shell's centre is the mean energy of the middle 80% of its filled states, over all its element's atoms, and its marks are the means around their 10% and 90% points. Its count includes its share of the bonds, so a formally empty shell has one too.", "Energies are from the Fermi level, and states are counted down to −12 eV, or −17 for Sc 3d and Al 3p. A shell may have gaps between its marks, so its centre is a mean and needn't be a level. Weight in a distant band can pull a mark far out, and the centre too.", "Densities of states are of both spins, and are converged to about 5%, except beside narrow peaks and in dips. Those at the Fermi level are averaged over about 0.1 eV, so beside a steep edge they take in its tail.", "The rest of the states lies in shells that aren't named, such as most elements' outer s, or in no orbital, as between the atoms. Most metals' empty p shells aren't projected on, so their neighbours' counts and shares take in part of that weight.", "The d shell of Sc is wide enough to take in part of the neighbours' states, so its weight in the filled states and at the Fermi level can be too high.", "These states are calculated without spin–orbit coupling, which would split Ir 5d."], "values": {"filled_shells": {"Sc 3d": {"electrons_per_atom": 1.7, "centre_eV": -2.22, "lower_mark_eV": -5.4, "upper_mark_eV": -0.2}, "Ir 5d": {"electrons_per_atom": 8.2, "centre_eV": -3.1, "lower_mark_eV": -4.8, "upper_mark_eV": -1.4}, "Al 3p": {"electrons_per_atom": 2.3, "centre_eV": -3.31, "lower_mark_eV": -6.9, "upper_mark_eV": -0.5}}, "states_at_the_fermi_level_per_eV_per_atom": 0.56, "mean_states_per_eV_per_atom_in_ranges_from_the_fermi_level": {"−1.5 to 0 eV": 0.55, "−0.3 to 0 eV": 0.54, "0 to 0.3 eV": 0.53, "0 to 1.5 eV": 0.41}, "shares_at_the_fermi_level_percent": {"Sc 3d": 37, "Al 3p": 36, "Ir 5d": 16, "the rest": 11}, "states_at_the_fermi_level_per_eV_per_atom_of_its_element": {"Sc 3d": 0.82, "Ir 5d": 0.36, "Al 3p": 0.4}}, "structure": {"cell": {"a": 4.107, "b": 9.554, "c": 7.025}, "sites": [["Sc", "4c", 0, 0.0701, 0.25], ["Ir", "4c", 0, 0.7871, 0.25], ["Al", "8f", 0, 0.353, 0.0529]], "relaxed_in": "r²SCAN", "starting_structure": "a calculated one from the Alexandria database"}, "ground_state": {"method": "r²SCAN", "program": "our DFT code", "energy_above_hull_meV_per_atom": 75, "magnetic_order": "none"}, "notes_on_the_results": {"notes": ["Within 1.5 eV of the Fermi level the density of states, per eV and atom and averaged over about 0.1 eV, is highest (0.64) at −1.05 eV. Within 1.5 eV of the Fermi level it is lowest (0.26) at +0.90 eV."]}, "run_times": {"this_property": ["Our DFT code, r²SCAN single point with density of states (8 atoms, 500 k-points, 2,890-point k-mesh for the density of states): 36 s on 16 vCPUs (Intel Xeon)."]}}